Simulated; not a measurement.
{"subject": "A step of wet etching: the Si–O bond of Si(OSiH₃)F₂–OSiH₃, attacked in water by HO₂⁻, keeping its O–O bond, with 3 further water molecules", "context": "The cluster is a free molecule that stands for one site of SiO₂, with no lattice to hold it. The etchant is met in the SC-1 clean. Clusters and etchants are crossed systematically, so this needn't be a workable etch, and one step's rate isn't a film's etch rate.", "cluster_smiles": "F[Si:1](F)(O[SiH3])[O:2][SiH3]", "etchant_smiles": "[O-:3]O", "numbered_atoms": "1 is the centre, 2 leaves it, and 3 or an atom like it attacks. Protons on N, O, S and halogens are free to move, so the names are of the starting forms.", "total_charge": -1, "method": {"search": "A learned potential (OrbMol-v2), with a correction for the solvent that we fitted to DFT, searched at random for the complexes, intermediates and saddles, with protons passing directly or by way of the other molecules. It kept only paths on which the named etchant breaks the named bond, though a water may bind the centre too, and which leave the cluster's other bonds whole. So an attack by another of the molecules, on another bond or on a capping group may be faster. Most of that search ran on a quicker network that we taught to copy the potential, which then refined the lowest. All structures are closed shells, so no path by way of radicals, or of the solid's own electrons and holes, was searched.", "structures_and_vibrations": "B3LYP-D4 in PySCF, in a C-PCM continuum of water with SMD's radii (but at least 2 Å for metals), then converged the lowest candidates, followed each saddle downhill to both its ends by relaxations in short steps, and gave the vibrations, by differences of its forces. Its basis is def2-SVP on H to F, and def2-TZVP on heavier atoms without the main groups' f functions, with diffuse functions on N, chalcogens and halogens. Every structure, vibration and energy here is from DFT or beyond. ", "energies": "Final energies are single points by PySCF, in the def2-TZVPD basis with density fitting, in SMD's continuum of water at 25 °C, with SMD18's radii for Br and I and at least 2 Å for each metal. Elements past Kr have def2's scalar-relativistic core potentials, and there is no other relativity, no spin–orbit coupling and no counterpoise correction. The second continuum is C-PCM, with 1.2 times the van der Waals radii (1.32 Å for H, and at least 2.4 Å for metals) and no surface tensions. The values in a vacuum are on the same structures. There most ions with two or more negative charges don't bind their last electrons, which only the basis holds in. CCSD(T) is a composite estimate of its basis limit in a vacuum, with ωB97M-V's solvation energy added: Hartree–Fock in quadruple zeta, MP2's correlation extrapolated from triple and quadruple zeta (both by PySCF), and Psi4's DLPNO-CCSD(T) less its local MP2 in triple zeta, with its normal cut-offs, but for a tight one on pairs and looser ones on triples. The bases are jun-cc-pV(n+d)Z for H, B to F and Al to Cl, cc-pwCVnZ for the d block, and aug-cc-pwCVnZ less its highest diffuse shell for the heavier p block, with core potentials from Cu on. The d block's outer cores and the heavier p block's d shells are correlated, and other cores are frozen. On 14 small reactions of ours, the local approximation was 0.014 eV (0.6% of their mean size) from canonical CCSD(T) on average, and at most 0.04 eV (3%), and bound every complex a little too weakly.", "charges_and_bond_orders": "Charges, Wiberg's bond orders (both in intrinsic atomic orbitals) and frontier levels are ωB97M-V's in SMD. Atoms are numbered by their lines in that point's own structure, and angles are in degrees.", "free_energies": "A free energy adds to each method's energy the zero-point and thermal terms of a rigid rotor and harmonic oscillator, with Grimme's free-rotor entropy for soft modes, at 1 mol/L. Each state is the lowest arrangement that was found for it, with no symmetry number or entropy of conformers, so values are for one bond. Changes of conformer and of hydrogen bonds, the moves of protons away from an intermediate's centre or within the reactants' and products' complexes, and a metal's uptake of water are all taken to be fast.", "barriers_and_rates": "The barrier is the largest rise in free energy along the path, from the separate reactants, their complex, or any intermediate that is reached before that rise's top. B3LYP-D4, with estimated thermal terms, judges which minima off the path are so reached. But where such a minimum seemed deep enough to raise the barrier, and its way in lay within about 30 kJ/mol of that top, ωB97M-V at 25 °C settles it for all methods. Every method's barrier is along the path that is lowest by ωB97M-V, which needn't be its own lowest. Rates are Eyring's, with no tunnelling or recrossing. The continuum is that of pure water at 25 °C at every temperature, which is a rough stand-in for a hot or concentrated bath, and its own entropy is counted in the energy. Bringing molecules together costs a gas's entropy here, so a barrier from the separate reactants probably grows too fast with temperature, by roughly 15 kJ/mol in 100 K, and these rates give no reliable activation energy."}, "known_errors": "These calculations missed their check against measurements, in every method. On 31 measured rates of molecules in water, ωB97M-V's barriers are 13 kJ/mol (17%) off on average, which is over a hundredfold in rate. It orders 49 of 53 clearly different pairs of molecules' rates rightly, but its differences are about as far off as the measured ones are large. Against 19 etch rates of Si, Ge and their compounds, each taken as one site's barrier, it's 27 kJ/mol (30%) off, and orders only 16 of 21 clear pairs rightly, so it doesn't predict selectivities. Its 22 activation energies are 30 kJ/mol (51%) too low on average. No molecule tested an oxidation, fluoride's attack on Si, or any bond of Si or Ge but Si–O, and nothing tested HfO₂, ZrO₂, a low-k film or any III–V compound but AlN. For Si–O bonds, ωB97M-V's barriers are 13 kJ/mol (19%) too high on average for four methylsiloxanes with H₃O⁺ and OH⁻, but 30 (30%) too low against six etch rates of silica. In our own tests, three new searches in place of the one, with an earlier and less thorough way of following them up, moved 102 barriers by 4 kJ/mol (6%) on average, 13 of them by over 10, and by at most 26. Converging and vibrating the structures again in a triple-zeta basis on every atom moved 21 smaller cases' barriers by 1.2 kJ/mol (1.4%) on average, and by at most 4. The forces leave out the grid's response. Adding it, on a finer grid, moved 34 structures' free energies by 0.3 kJ/mol on average (0.4% of a typical barrier), and by at most 3.", "separate_reactants": {"about": "The zero of every level is the cluster alone at 1 mol/L, and the etchant together with its waters at 1 mol/L, each in the continuum. The etchant's waters are arranged as in a further search, for forms with fewer hydrogen bonds, whose softer vibrations lower the free energy. ", "cluster": {"centre": "Si2", "centre's_charge": 2.09, "centre's_neighbours": [{"atoms": "Si2–O6", "group": "O(Si), which leaves", "length_ang": 1.59, "bond_order": 0.78, "charge": -1.02, "hydrogen_bonds_accepted": 0}, {"atoms": "Si2–F1", "group": "F", "length_ang": 1.597, "bond_order": 0.64, "charge": -0.58, "hydrogen_bonds_accepted": 0, "angle_from_the_leaving_atom": 109}, {"atoms": "Si2–F3", "group": "F", "length_ang": 1.596, "bond_order": 0.64, "charge": -0.58, "hydrogen_bonds_accepted": 0, "angle_from_the_leaving_atom": 109}, {"atoms": "Si2–O4", "group": "O(Si)", "length_ang": 1.589, "bond_order": 0.78, "charge": -1.02, "hydrogen_bonds_accepted": 0, "angle_from_the_leaving_atom": 115}], "highest_filled_eV": -11.351, "lowest_empty_eV": 0.655, "imaginary_modes_counted_as_real_per_cm": ["36i"]}, "etchant_with_its_waters": {"molecules": "HO₂⁻ + 3 H₂O", "highest_filled_eV": -8.871, "imaginary_modes_counted_as_real_per_cm": ["54i"]}}, "mechanism": "associative: the centre takes a new group, and the bond breaks afterwards", "lowest_path_found": [{"point": "the reactants' complex", "molecules": "Si₃H₆O₂F₂ + HO₂⁻ + 3 H₂O", "free_energy_at_25_C_kJ_per_mol": {"ωB97M-V": 35.6, "PBE0-D3(BJ)": 42.0, "r²SCAN-D4": 34.1, "LC-ωPBE-D3(BJ)": 42.2, "ωB97M-V in C-PCM": 36.3}, "energy_without_thermal_terms_by_ωB97M-V_kJ_per_mol": -36.8, "centre": "Si2", "centre's_charge": 2.06, "centre's_neighbours": [{"atoms": "Si2–O6", "group": "O(Si), which leaves", "length_ang": 1.597, "bond_order": 0.77, "charge": -1.01, "hydrogen_bonds_accepted": 0}, {"atoms": "Si2–F1", "group": "F", "length_ang": 1.601, "bond_order": 0.63, "charge": -0.56, "hydrogen_bonds_accepted": 1, "angle_from_the_leaving_atom": 111}, {"atoms": "Si2–F3", "group": "F", "length_ang": 1.602, "bond_order": 0.64, "charge": -0.58, "hydrogen_bonds_accepted": 0, "angle_from_the_leaving_atom": 107}, {"atoms": "Si2–O4", "group": "O(Si)", "length_ang": 1.593, "bond_order": 0.78, "charge": -1.01, "hydrogen_bonds_accepted": 0, "angle_from_the_leaving_atom": 117}]}, {"point": "held point 1", "what": "No lower saddle was found for this part, in which Si2–O9 forms. In its place this is the structure relaxed with Si2–O9 held apart, from which DFT falls to the bonded side when it's let go.", "force_left_on_that_bond_eV_per_ang": 0.04, "free_energy_at_25_C_kJ_per_mol": {"ωB97M-V": 40.5, "PBE0-D3(BJ)": 46.1, "r²SCAN-D4": 37.7, "LC-ωPBE-D3(BJ)": 46.0, "ωB97M-V in C-PCM": 42.4}, "energy_without_thermal_terms_by_ωB97M-V_kJ_per_mol": -28.8, "centre": "Si2", "centre's_charge": 2.06, "centre's_neighbours": [{"atoms": "Si2–O6", "group": "O(Si), which leaves", "length_ang": 1.583, "bond_order": 0.79, "charge": -1.01, "hydrogen_bonds_accepted": 0}, {"atoms": "Si2–F1", "group": "F", "length_ang": 1.6, "bond_order": 0.64, "charge": -0.57, "hydrogen_bonds_accepted": 0, "angle_from_the_leaving_atom": 108}, {"atoms": "Si2–F3", "group": "F", "length_ang": 1.596, "bond_order": 0.64, "charge": -0.57, "hydrogen_bonds_accepted": 0, "angle_from_the_leaving_atom": 111}, {"atoms": "Si2–O4", "group": "O(Si)", "length_ang": 1.6, "bond_order": 0.76, "charge": -1.01, "hydrogen_bonds_accepted": 1, "angle_from_the_leaving_atom": 117}, {"atoms": "Si2–O9", "group": "O(O)", "length_ang": 3.369, "bond_order": 0, "charge": -0.54, "hydrogen_bonds_accepted": 3, "angle_from_the_leaving_atom": 75}]}, {"point": "intermediate 1", "what": "an adduct", "molecules": "Si₃H₇O₄F₂⁻ + 3 H₂O", "free_energy_at_25_C_kJ_per_mol": {"ωB97M-V": -20.9, "PBE0-D3(BJ)": -11.4, "r²SCAN-D4": -21.9, "LC-ωPBE-D3(BJ)": -12.5, "ωB97M-V in C-PCM": -22.5}, "energy_without_thermal_terms_by_ωB97M-V_kJ_per_mol": -113.8, "centre": "Si2", "centre's_charge": 1.93, "centre's_neighbours": [{"atoms": "Si2–O6", "group": "O(Si), which leaves", "length_ang": 1.679, "bond_order": 0.65, "charge": -1.0, "hydrogen_bonds_accepted": 1}, {"atoms": "Si2–F1", "group": "F", "length_ang": 1.674, "bond_order": 0.53, "charge": -0.63, "hydrogen_bonds_accepted": 0, "angle_from_the_leaving_atom": 91}, {"atoms": "Si2–F3", "group": "F", "length_ang": 1.734, "bond_order": 0.46, "charge": -0.63, "hydrogen_bonds_accepted": 0, "angle_from_the_leaving_atom": 90}, {"atoms": "Si2–O4", "group": "O(Si)", "length_ang": 1.661, "bond_order": 0.69, "charge": -1.02, "hydrogen_bonds_accepted": 0, "angle_from_the_leaving_atom": 119}, {"atoms": "Si2–O8", "group": "O(O)", "length_ang": 1.721, "bond_order": 0.63, "charge": -0.54, "hydrogen_bonds_accepted": 1, "angle_from_the_leaving_atom": 119}]}, {"point": "saddle 1", "what": "Between the two ends of its descents, Si2–O11 forms.", "unstable_mode_per_cm": "50i", "that_mode_mostly_changes": ["Si2–O11"], "free_energy_at_25_C_kJ_per_mol": {"ωB97M-V": 3.5, "PBE0-D3(BJ)": 17.2, "r²SCAN-D4": 4.6, "LC-ωPBE-D3(BJ)": 12.8, "ωB97M-V in C-PCM": -0.1}, "energy_without_thermal_terms_by_ωB97M-V_kJ_per_mol": -83.1, "centre": "Si2", "centre's_charge": 1.92, "centre's_neighbours": [{"atoms": "Si2–O6", "group": "O(Si), which leaves", "length_ang": 1.715, "bond_order": 0.58, "charge": -1.0, "hydrogen_bonds_accepted": 1}, {"atoms": "Si2–F1", "group": "F", "length_ang": 1.667, "bond_order": 0.55, "charge": -0.62, "hydrogen_bonds_accepted": 0, "angle_from_the_leaving_atom": 89}, {"atoms": "Si2–F3", "group": "F", "length_ang": 1.692, "bond_order": 0.53, "charge": -0.61, "hydrogen_bonds_accepted": 0, "angle_from_the_leaving_atom": 160}, {"atoms": "Si2–O4", "group": "O(Si)", "length_ang": 1.665, "bond_order": 0.65, "charge": -1.03, "hydrogen_bonds_accepted": 0, "angle_from_the_leaving_atom": 102}, {"atoms": "Si2–O9", "group": "O(O)", "length_ang": 1.751, "bond_order": 0.58, "charge": -0.55, "hydrogen_bonds_accepted": 0, "angle_from_the_leaving_atom": 85}, {"atoms": "Si2–O11", "group": "OH₂", "length_ang": 2.734, "bond_order": 0.1, "charge": -0.79, "hydrogen_bonds_accepted": 0, "angle_from_the_leaving_atom": 82}]}, {"point": "intermediate 2", "what": "an adduct", "molecules": "Si₃H₉O₅F₂⁻ + 2 H₂O", "free_energy_at_25_C_kJ_per_mol": {"ωB97M-V": 2.8, "PBE0-D3(BJ)": 15.4, "r²SCAN-D4": 0.5, "LC-ωPBE-D3(BJ)": 10.3, "ωB97M-V in C-PCM": -2.2}, "energy_without_thermal_terms_by_ωB97M-V_kJ_per_mol": -92.0, "centre": "Si2", "centre's_charge": 1.88, "centre's_neighbours": [{"atoms": "Si2–O6", "group": "O(Si), which leaves", "length_ang": 1.737, "bond_order": 0.56, "charge": -1.01, "hydrogen_bonds_accepted": 1}, {"atoms": "Si2–F1", "group": "F", "length_ang": 1.703, "bond_order": 0.5, "charge": -0.64, "hydrogen_bonds_accepted": 0, "angle_from_the_leaving_atom": 91}, {"atoms": "Si2–F3", "group": "F", "length_ang": 1.697, "bond_order": 0.51, "charge": -0.63, "hydrogen_bonds_accepted": 0, "angle_from_the_leaving_atom": 94}, {"atoms": "Si2–O4", "group": "O(Si)", "length_ang": 1.71, "bond_order": 0.59, "charge": -1.03, "hydrogen_bonds_accepted": 0, "angle_from_the_leaving_atom": 169}, {"atoms": "Si2–O9", "group": "O(O)", "length_ang": 1.806, "bond_order": 0.51, "charge": -0.53, "hydrogen_bonds_accepted": 1, "angle_from_the_leaving_atom": 90}, {"atoms": "Si2–O11", "group": "OH₂", "length_ang": 1.971, "bond_order": 0.35, "charge": -0.7, "hydrogen_bonds_accepted": 0, "angle_from_the_leaving_atom": 85}]}, {"point": "saddle 2", "what": "Between the two ends of its descents, H20 moves from O10 to O12, H23 moves from O12 to O6 and H25 moves from O11 to O10.", "unstable_mode_per_cm": "618i", "that_mode_mostly_changes": ["O10–H20", "O12–H20"], "free_energy_at_25_C_kJ_per_mol": {"ωB97M-V": 37.9, "PBE0-D3(BJ)": 43.5, "r²SCAN-D4": 24.0, "LC-ωPBE-D3(BJ)": 39.7, "ωB97M-V in C-PCM": 40.7}, "energy_without_thermal_terms_by_ωB97M-V_kJ_per_mol": -53.2, "centre": "Si2", "centre's_charge": 1.86, "centre's_neighbours": [{"atoms": "Si2–O6", "group": "O(Si), which leaves", "length_ang": 1.798, "bond_order": 0.48, "charge": -0.98, "hydrogen_bonds_accepted": 1}, {"atoms": "Si2–F1", "group": "F", "length_ang": 1.714, "bond_order": 0.49, "charge": -0.64, "hydrogen_bonds_accepted": 0, "angle_from_the_leaving_atom": 89}, {"atoms": "Si2–F3", "group": "F", "length_ang": 1.721, "bond_order": 0.5, "charge": -0.65, "hydrogen_bonds_accepted": 0, "angle_from_the_leaving_atom": 177}, {"atoms": "Si2–O4", "group": "O(Si)", "length_ang": 1.761, "bond_order": 0.53, "charge": -1.01, "hydrogen_bonds_accepted": 1, "angle_from_the_leaving_atom": 92}, {"atoms": "Si2–O9", "group": "O(O)", "length_ang": 1.818, "bond_order": 0.5, "charge": -0.57, "hydrogen_bonds_accepted": 0, "angle_from_the_leaving_atom": 89}, {"atoms": "Si2–O11", "group": "OH", "length_ang": 1.782, "bond_order": 0.53, "charge": -0.86, "hydrogen_bonds_accepted": 1, "angle_from_the_leaving_atom": 88}], "other_changing_bonds": [{"atoms": "O6–H23", "length_ang": 1.489, "bond_order": 0.2}, {"atoms": "O10–H20", "length_ang": 1.247, "bond_order": 0.39}, {"atoms": "O10–H25", "length_ang": 1.044, "bond_order": 0.63}, {"atoms": "O11–H25", "length_ang": 1.49, "bond_order": 0.21}, {"atoms": "O12–H20", "length_ang": 1.176, "bond_order": 0.45}, {"atoms": "O12–H23", "length_ang": 1.041, "bond_order": 0.63}]}, {"point": "intermediate 3", "what": "an adduct", "molecules": "Si₃H₉O₅F₂⁻ + 2 H₂O", "free_energy_at_25_C_kJ_per_mol": {"ωB97M-V": 19.2, "PBE0-D3(BJ)": 31.5, "r²SCAN-D4": 18.5, "LC-ωPBE-D3(BJ)": 25.5, "ωB97M-V in C-PCM": 13.3}, "energy_without_thermal_terms_by_ωB97M-V_kJ_per_mol": -74.9, "centre": "Si2", "centre's_charge": 1.89, "centre's_neighbours": [{"atoms": "Si2–O6", "group": "OH(Si), which leaves", "length_ang": 2.006, "bond_order": 0.31, "charge": -0.84, "hydrogen_bonds_accepted": 0}, {"atoms": "Si2–F1", "group": "F", "length_ang": 1.687, "bond_order": 0.51, "charge": -0.63, "hydrogen_bonds_accepted": 0, "angle_from_the_leaving_atom": 86}, {"atoms": "Si2–F3", "group": "F", "length_ang": 1.689, "bond_order": 0.53, "charge": -0.64, "hydrogen_bonds_accepted": 0, "angle_from_the_leaving_atom": 178}, {"atoms": "Si2–O4", "group": "O(Si)", "length_ang": 1.74, "bond_order": 0.56, "charge": -1.01, "hydrogen_bonds_accepted": 1, "angle_from_the_leaving_atom": 86}, {"atoms": "Si2–O9", "group": "O(O)", "length_ang": 1.79, "bond_order": 0.52, "charge": -0.56, "hydrogen_bonds_accepted": 0, "angle_from_the_leaving_atom": 84}, {"atoms": "Si2–O11", "group": "OH", "length_ang": 1.738, "bond_order": 0.59, "charge": -0.88, "hydrogen_bonds_accepted": 1, "angle_from_the_leaving_atom": 87}]}, {"point": "saddle 3", "what": "Between the two ends of its descents, Si2–O6 breaks.", "unstable_mode_per_cm": "56i", "that_mode_mostly_changes": ["Si2–O6"], "free_energy_at_25_C_kJ_per_mol": {"ωB97M-V": 19.9, "PBE0-D3(BJ)": 32.3, "r²SCAN-D4": 19.3, "LC-ωPBE-D3(BJ)": 29.2, "ωB97M-V in C-PCM": 13.8}, "energy_without_thermal_terms_by_ωB97M-V_kJ_per_mol": -72.5, "centre": "Si2", "centre's_charge": 1.91, "centre's_neighbours": [{"atoms": "Si2–O6", "group": "OH(Si), which leaves", "length_ang": 2.44, "bond_order": 0.14, "charge": -0.88, "hydrogen_bonds_accepted": 0}, {"atoms": "Si2–F1", "group": "F", "length_ang": 1.66, "bond_order": 0.55, "charge": -0.62, "hydrogen_bonds_accepted": 0, "angle_from_the_leaving_atom": 177}, {"atoms": "Si2–F3", "group": "F", "length_ang": 1.681, "bond_order": 0.52, "charge": -0.62, "hydrogen_bonds_accepted": 0, "angle_from_the_leaving_atom": 81}, {"atoms": "Si2–O4", "group": "O(Si)", "length_ang": 1.713, "bond_order": 0.59, "charge": -1.01, "hydrogen_bonds_accepted": 1, "angle_from_the_leaving_atom": 81}, {"atoms": "Si2–O9", "group": "O(O)", "length_ang": 1.763, "bond_order": 0.56, "charge": -0.57, "hydrogen_bonds_accepted": 0, "angle_from_the_leaving_atom": 82}, {"atoms": "Si2–O11", "group": "OH", "length_ang": 1.714, "bond_order": 0.62, "charge": -0.87, "hydrogen_bonds_accepted": 1, "angle_from_the_leaving_atom": 83}]}, {"point": "the products' complex", "molecules": "Si₂H₅O₄F₂⁻ + SiH₄O + 2 H₂O", "free_energy_at_25_C_kJ_per_mol": {"ωB97M-V": -11.1, "PBE0-D3(BJ)": -3.4, "r²SCAN-D4": -13.9, "LC-ωPBE-D3(BJ)": -4.0, "ωB97M-V in C-PCM": -15.2}, "energy_without_thermal_terms_by_ωB97M-V_kJ_per_mol": -102.6, "centre": "Si2", "centre's_charge": 1.94, "centre's_neighbours": [{"atoms": "Si2–O6", "group": "OH(Si), which leaves", "length_ang": 3.721, "bond_order": 0, "charge": -0.92, "hydrogen_bonds_accepted": 1}, {"atoms": "Si2–F1", "group": "F", "length_ang": 1.696, "bond_order": 0.51, "charge": -0.64, "hydrogen_bonds_accepted": 0}, {"atoms": "Si2–F3", "group": "F", "length_ang": 1.64, "bond_order": 0.59, "charge": -0.6, "hydrogen_bonds_accepted": 0}, {"atoms": "Si2–O4", "group": "O(Si)", "length_ang": 1.667, "bond_order": 0.65, "charge": -1.02, "hydrogen_bonds_accepted": 0}, {"atoms": "Si2–O9", "group": "O(O)", "length_ang": 1.834, "bond_order": 0.46, "charge": -0.51, "hydrogen_bonds_accepted": 2}, {"atoms": "Si2–O10", "group": "OH", "length_ang": 1.647, "bond_order": 0.75, "charge": -0.93, "hydrogen_bonds_accepted": 0}]}], "barrier": {"at_25_C_kJ_per_mol": {"ωB97M-V": 70.8, "PBE0-D3(BJ)": 67.7, "r²SCAN-D4": 55.9, "LC-ωPBE-D3(BJ)": 65.4, "ωB97M-V in C-PCM": 77.4}, "range_over_the_methods_kJ_per_mol": 21.5, "that_range_as_percent_of_ωB97M-V's_barrier": 30, "by_ωB97M-V_it_runs": "from intermediate 4, a side well that is reached more easily than that top, to saddle 2", "its_parts_by_ωB97M-V_kJ_per_mol": {"energy_in_a_vacuum": 132.3, "the_continuum": -58.6, "zero_point_energy": -12.0, "thermal_enthalpy": -6.5, "minus_T_times_entropy": 15.6}, "the_same_rise_by_the_structures'_B3LYP-D4_kJ_per_mol": 68.5}, "rates": [{"celsius": 25, "barrier_by_ωB97M-V_kJ_per_mol": 70.8, "log10_of_the_rate_per_second_with_1_mol_per_L_of_etchant": {"ωB97M-V": 0.4, "PBE0-D3(BJ)": 0.9, "r²SCAN-D4": 3.0, "LC-ωPBE-D3(BJ)": 1.3, "ωB97M-V in C-PCM": -0.8}}, {"celsius": 80, "barrier_by_ωB97M-V_kJ_per_mol": 73.4, "log10_of_the_rate_per_second_with_1_mol_per_L_of_etchant": {"ωB97M-V": 2.0, "PBE0-D3(BJ)": 2.5, "r²SCAN-D4": 4.2, "LC-ωPBE-D3(BJ)": 2.8, "ωB97M-V in C-PCM": 1.0}}], "another_path": {"mechanism": "associative: the centre takes a new group, and the bond breaks afterwards", "points": ["the reactants' complex", "held point 1", "intermediate 1", "saddle 1", "intermediate 2", {"point": "saddle 4", "what": "Between the two ends of its descents, Si2–O9 breaks, H19 moves from O12 to O9, H24 moves from O11 to O10 and H25 moves from O10 to O12.", "unstable_mode_per_cm": "741i", "that_mode_mostly_changes": ["O12–H25", "O10–H25"], "free_energy_at_25_C_kJ_per_mol": {"ωB97M-V": 34.0, "PBE0-D3(BJ)": 37.9, "r²SCAN-D4": 16.8, "LC-ωPBE-D3(BJ)": 35.8, "ωB97M-V in C-PCM": 34.1}, "energy_without_thermal_terms_by_ωB97M-V_kJ_per_mol": -54.0, "centre": "Si2", "centre's_charge": 1.86, "centre's_neighbours": [{"atoms": "Si2–O6", "group": "O(Si), which leaves", "length_ang": 1.757, "bond_order": 0.54, "charge": -1.0, "hydrogen_bonds_accepted": 1}, {"atoms": "Si2–F1", "group": "F", "length_ang": 1.719, "bond_order": 0.47, "charge": -0.65, "hydrogen_bonds_accepted": 0, "angle_from_the_leaving_atom": 91}, {"atoms": "Si2–F3", "group": "F", "length_ang": 1.718, "bond_order": 0.49, "charge": -0.66, "hydrogen_bonds_accepted": 0, "angle_from_the_leaving_atom": 92}, {"atoms": "Si2–O4", "group": "O(Si)", "length_ang": 1.745, "bond_order": 0.55, "charge": -1.03, "hydrogen_bonds_accepted": 0, "angle_from_the_leaving_atom": 93}, {"atoms": "Si2–O9", "group": "O(O)", "length_ang": 1.888, "bond_order": 0.45, "charge": -0.5, "hydrogen_bonds_accepted": 1, "angle_from_the_leaving_atom": 88}, {"atoms": "Si2–O11", "group": "OH", "length_ang": 1.777, "bond_order": 0.53, "charge": -0.85, "hydrogen_bonds_accepted": 1, "angle_from_the_leaving_atom": 172}], "other_changing_bonds": [{"atoms": "O9–H19", "length_ang": 1.455, "bond_order": 0.23}, {"atoms": "O10–H24", "length_ang": 1.053, "bond_order": 0.61}, {"atoms": "O10–H25", "length_ang": 1.206, "bond_order": 0.42}, {"atoms": "O11–H24", "length_ang": 1.453, "bond_order": 0.23}, {"atoms": "O12–H19", "length_ang": 1.054, "bond_order": 0.61}, {"atoms": "O12–H25", "length_ang": 1.215, "bond_order": 0.42}]}, {"point": "intermediate 4", "what": "an adduct", "molecules": "Si₃H₇O₃F₂⁻ + H₂O₂ + 2 H₂O", "free_energy_at_25_C_kJ_per_mol": {"ωB97M-V": -32.9, "PBE0-D3(BJ)": -24.2, "r²SCAN-D4": -32.0, "LC-ωPBE-D3(BJ)": -25.7, "ωB97M-V in C-PCM": -36.7}, "energy_without_thermal_terms_by_ωB97M-V_kJ_per_mol": -126.9, "centre": "Si2", "centre's_charge": 1.93, "centre's_neighbours": [{"atoms": "Si2–O6", "group": "O(Si), which leaves", "length_ang": 1.681, "bond_order": 0.64, "charge": -1.01, "hydrogen_bonds_accepted": 1}, {"atoms": "Si2–F1", "group": "F", "length_ang": 1.769, "bond_order": 0.43, "charge": -0.61, "hydrogen_bonds_accepted": 1, "angle_from_the_leaving_atom": 88}, {"atoms": "Si2–F3", "group": "F", "length_ang": 1.71, "bond_order": 0.48, "charge": -0.64, "hydrogen_bonds_accepted": 0, "angle_from_the_leaving_atom": 91}, {"atoms": "Si2–O4", "group": "O(Si)", "length_ang": 1.665, "bond_order": 0.67, "charge": -1.02, "hydrogen_bonds_accepted": 0, "angle_from_the_leaving_atom": 118}, {"atoms": "Si2–O10", "group": "OH", "length_ang": 1.658, "bond_order": 0.75, "charge": -0.93, "hydrogen_bonds_accepted": 0, "angle_from_the_leaving_atom": 120}]}, {"point": "saddle 5", "what": "Between the two ends of its descents, Si2–O9 forms, H19 moves from O10 to O6, H20 moves from O9 to O12 and H24 moves from O12 to O10.", "unstable_mode_per_cm": "564i", "that_mode_mostly_changes": ["O12–H24", "O10–H24"], "free_energy_at_25_C_kJ_per_mol": {"ωB97M-V": 41.1, "PBE0-D3(BJ)": 47.1, "r²SCAN-D4": 26.5, "LC-ωPBE-D3(BJ)": 44.1, "ωB97M-V in C-PCM": 41.9}, "energy_without_thermal_terms_by_ωB97M-V_kJ_per_mol": -50.0, "centre": "Si2", "centre's_charge": 1.86, "centre's_neighbours": [{"atoms": "Si2–O6", "group": "O(Si), which leaves", "length_ang": 1.784, "bond_order": 0.51, "charge": -0.97, "hydrogen_bonds_accepted": 1}, {"atoms": "Si2–F1", "group": "F", "length_ang": 1.723, "bond_order": 0.49, "charge": -0.65, "hydrogen_bonds_accepted": 0, "angle_from_the_leaving_atom": 88}, {"atoms": "Si2–F3", "group": "F", "length_ang": 1.711, "bond_order": 0.5, "charge": -0.65, "hydrogen_bonds_accepted": 0, "angle_from_the_leaving_atom": 92}, {"atoms": "Si2–O4", "group": "O(Si)", "length_ang": 1.738, "bond_order": 0.54, "charge": -1.02, "hydrogen_bonds_accepted": 0, "angle_from_the_leaving_atom": 90}, {"atoms": "Si2–O9", "group": "O(O)", "length_ang": 1.889, "bond_order": 0.43, "charge": -0.52, "hydrogen_bonds_accepted": 1, "angle_from_the_leaving_atom": 84}, {"atoms": "Si2–O11", "group": "OH", "length_ang": 1.762, "bond_order": 0.56, "charge": -0.9, "hydrogen_bonds_accepted": 1, "angle_from_the_leaving_atom": 174}], "other_changing_bonds": [{"atoms": "O6–H19", "length_ang": 1.505, "bond_order": 0.19}, {"atoms": "O9–H20", "length_ang": 1.488, "bond_order": 0.21}, {"atoms": "O10–H19", "length_ang": 1.039, "bond_order": 0.64}, {"atoms": "O10–H24", "length_ang": 1.162, "bond_order": 0.47}, {"atoms": "O12–H20", "length_ang": 1.044, "bond_order": 0.63}, {"atoms": "O12–H24", "length_ang": 1.266, "bond_order": 0.37}]}, "intermediate 3", "saddle 3", "the products' complex"], "barrier_at_25_C_kJ_per_mol": {"ωB97M-V": 74.1, "PBE0-D3(BJ)": 71.3, "r²SCAN-D4": 58.5, "LC-ωPBE-D3(BJ)": 69.8, "ωB97M-V in C-PCM": 78.6}}, "net_reaction": {"about": "That bond's reaction with the neutral reagent, between separate molecules in the continuum with no explicit water, each at 1 mol/L but for water, which is pure. Against eight measured equilibria, ωB97M-V's net reactions are 28 kJ/mol (109%) too favourable for the four in which HF replaces a borate's OH, and 6 (47%) off on average for the rest.", "smiles": "F[Si](F)(O[SiH3])O[SiH3] + OO >> OO[Si](F)(F)O[SiH3] + O[SiH3]", "free_energy_at_25_C_kJ_per_mol": {"ωB97M-V": 41.7, "PBE0-D3(BJ)": 44.4, "r²SCAN-D4": 38.9, "LC-ωPBE-D3(BJ)": 47.5, "CCSD(T)": 42.9, "ωB97M-V in C-PCM": 41.8}, "energy_without_thermal_terms_by_ωB97M-V_kJ_per_mol": 39.7}, "other_saddles_or_held_points": {"about": "These are the structures' own B3LYP-D4 energies, with no thermal terms, above the reactants' complex. None is on the paths above.", "list": [{"between": ["intermediate 2", "an adduct"], "is_a_saddle": true, "energy_kJ_per_mol": -7.4, "changing_bonds_ang": ["O–H 1.44", "O–H 1.06", "O–H 1.22", "O–H 1.44", "O–H 1.06", "O–H 1.20"]}, {"between": ["intermediate 2", "an adduct"], "is_a_saddle": true, "energy_kJ_per_mol": -2.0, "changing_bonds_ang": ["O–H 1.51", "O–H 1.04", "O–H 1.27", "O–H 1.51", "O–H 1.04", "O–H 1.16"]}, {"between": ["intermediate 3", "an adduct"], "is_a_saddle": true, "energy_kJ_per_mol": -1.2, "changing_bonds_ang": ["O–H 1.31", "O–H 1.13"]}, {"between": ["intermediate 4", "an adduct"], "is_a_saddle": true, "energy_kJ_per_mol": 1.3, "changing_bonds_ang": ["Si–O 1.88", "O–H 1.50", "O–H 1.50", "O–H 1.04", "O–H 1.27", "O–H 1.16", "O–H 1.04"]}, {"between": ["an adduct", "an adduct"], "is_a_saddle": true, "energy_kJ_per_mol": 2.8, "changing_bonds_ang": ["O–H 1.51", "O–H 1.50", "O–H 1.04", "O–H 1.18", "O–H 1.04", "O–H 1.25"]}, {"between": ["the products' complex", "an adduct"], "is_a_saddle": true, "energy_kJ_per_mol": 5.8, "changing_bonds_ang": ["Si–O 1.89", "O–H 1.32", "O–H 1.13"]}]}, "starts_in_the_search": 8625, "doubts": ["Some of these results are doubtful; see the notes after them."], "series": ["Si–OSiH₃, with F or OSiH₃ on the centre, in which what changes is the number of OSiH₃ groups on the centre", "Si(OSiH₃)–OSiH₃, with OH or F on the centre, in which what changes is the number of F groups on the centre", "Si(OSiH₃)F₂–OSiH₃ with each etchant"], "structures_ang": {"the separate cluster": ["F 0.261 2.665 0.626", "Si -0.542 1.388 0.104", "F -1.991 1.951 -0.260", "O 0.155 0.840 -1.214", "Si 0.895 -0.224 -2.245", "O -0.681 0.331 1.283", "Si -0.407 -1.057 2.145", "H 0.279 -0.064 -3.579", "H 0.693 -1.600 -1.737", "H 2.336 0.105 -2.293", "H 0.588 -1.880 1.422", "H 0.105 -0.674 3.479", "H -1.691 -1.781 2.269"], "the reactants' complex": ["F 1.121 -1.830 0.361", "Si 2.091 -0.573 0.156", "F 3.464 -1.265 -0.292", "O 2.383 0.174 1.533", "Si 1.828 1.001 2.861", "O 1.612 0.329 -1.071", "Si 0.877 1.755 -1.513", "O -1.828 -1.083 -0.676", "O -1.783 -2.361 0.037", "O -4.383 -0.467 -0.746", "O -0.483 -1.554 -2.884", "O -0.552 0.461 1.005", "H 3.031 1.299 3.672", "H 1.184 2.266 2.451", "H 0.904 0.152 3.641", "H 1.581 2.216 -2.731", "H 1.032 2.754 -0.434", "H -0.547 1.520 -1.821", "H -0.840 -2.437 0.265", "H -4.610 -0.179 0.150", "H -3.404 -0.706 -0.701", "H -0.992 -1.359 -2.034", "H 0.435 -1.326 -2.679", "H -1.025 1.299 1.098", "H -1.096 -0.087 0.352"], "held point 1": ["F -1.664 -3.070 1.232", "Si -1.030 -1.627 0.960", "F -1.413 -0.781 2.258", "O -1.774 -0.973 -0.297", "Si -2.356 -1.213 -1.841", "O 0.539 -1.800 0.843", "Si 2.154 -1.559 0.583", "O -1.230 1.965 0.175", "O 0.139 1.465 0.310", "O 0.696 1.377 2.868", "O 0.668 0.203 -1.945", "O 1.600 3.553 -0.351", "H -3.691 -1.844 -1.729", "H -1.439 -2.103 -2.584", "H -2.466 0.112 -2.480", "H 2.522 -2.180 -0.707", "H 2.473 -0.119 0.586", "H 2.871 -2.235 1.688", "H 1.029 2.756 -0.110", "H 0.458 1.396 1.886", "H 0.170 0.649 3.228", "H 0.464 0.675 -1.079", "H 1.530 0.548 -2.213", "H -1.731 1.144 0.025", "H 1.480 3.661 -1.306"], "intermediate 1": ["F 1.767 1.082 -0.023", "Si 0.549 0.267 0.787", "F -0.687 -0.664 1.568", "O 0.952 0.990 2.227", "Si 0.385 0.880 3.769", "O -0.612 0.984 -0.190", "Si -2.266 0.883 -0.174", "O 1.155 -1.289 0.373", "O 2.385 -1.406 -0.372", "O 0.291 1.413 -2.794", "O -0.580 -2.710 -1.311", "O 1.264 -1.194 -2.816", "H 0.547 -0.490 4.314", "H 1.189 1.818 4.590", "H -1.042 1.276 3.853", "H -2.743 1.812 -1.226", "H -2.731 -0.486 -0.501", "H -2.821 1.305 1.133", "H 2.068 -1.296 -1.315", "H 1.008 2.061 -2.863", "H 0.053 1.397 -1.840", "H -1.481 -2.365 -1.217", "H -0.072 -2.283 -0.587", "H 0.494 -1.721 -2.511", "H 0.930 -0.267 -2.874"], "saddle 1": ["F 1.853 0.303 -0.638", "Si 0.312 0.880 -0.905", "F 0.789 1.238 -2.488", "O 0.426 2.423 -0.287", "Si 0.320 3.073 1.213", "O -0.235 -0.011 0.455", "Si -1.702 -0.541 0.982", "O -1.730 1.511 -2.637", "O -1.344 0.760 -1.459", "O 0.962 -3.366 -0.017", "O 0.257 -1.601 -2.051", "O 1.664 -1.443 1.841", "H -1.033 2.880 1.794", "H 1.319 2.472 2.134", "H 0.587 4.527 1.096", "H -2.677 0.563 1.152", "H -2.279 -1.574 0.087", "H -1.464 -1.160 2.310", "H 2.573 -1.144 1.688", "H 1.249 -2.755 0.704", "H 0.197 -3.837 0.346", "H -0.903 1.516 -3.160", "H 1.099 -0.802 1.349", "H -0.701 -1.665 -2.174", "H 0.460 -2.246 -1.333"], "intermediate 2": ["F 1.486 -1.400 1.258", "Si 0.300 -0.829 0.178", "F -0.559 -2.289 0.284", "O -0.572 -0.038 1.418", "Si -1.931 -0.355 2.253", "O 1.253 -1.337 -1.183", "Si 2.581 -2.282 -1.311", "O -0.748 -0.363 -2.373", "O -0.905 -0.098 -0.952", "O 0.117 3.101 0.590", "O 1.358 0.833 0.100", "O -2.168 2.207 -0.539", "H -1.755 -1.497 3.192", "H -2.271 0.848 3.057", "H -3.088 -0.665 1.373", "H 2.835 -2.501 -2.758", "H 3.782 -1.633 -0.722", "H 2.395 -3.606 -0.663", "H -1.727 1.337 -0.748", "H -2.373 2.606 -1.397", "H 0.874 1.692 0.315", "H 0.127 -0.823 -2.367", "H 1.794 0.960 -0.757", "H -0.026 3.237 1.539", "H -0.780 2.894 0.215"], "saddle 2": ["F 1.728 0.434 0.097", "Si 0.323 0.574 -0.875", "F 1.201 1.495 -2.034", "O -0.157 2.046 -0.037", "Si 0.213 2.648 1.426", "O -0.552 -0.456 0.312", "Si -2.184 -0.644 0.364", "O -1.766 2.002 -1.990", "O -1.193 0.669 -1.874", "O 1.911 -2.743 -0.499", "O 0.722 -0.912 -1.775", "O 0.873 -2.100 1.580", "H -0.725 3.766 1.718", "H 0.078 1.644 2.515", "H 1.596 3.196 1.484", "H -2.928 0.637 0.411", "H -2.724 -1.493 -0.728", "H -2.460 -1.362 1.641", "H 1.511 -1.659 2.166", "H 1.435 -2.491 0.625", "H 1.586 -3.606 -0.803", "H -1.381 2.427 -1.183", "H 0.276 -1.360 1.155", "H 1.170 -0.696 -2.605", "H 1.447 -2.017 -1.089"], "intermediate 3": ["F 1.784 0.480 0.063", "Si 0.450 0.699 -0.945", "F 1.269 1.687 -2.042", "O -0.105 2.065 -0.020", "Si 0.281 2.678 1.439", "O -0.543 -0.430 0.383", "Si -2.193 -0.714 0.281", "O -1.761 1.972 -1.943", "O -1.101 0.685 -1.839", "O 2.036 -2.841 -0.568", "O 0.852 -0.777 -1.770", "O 0.840 -2.141 1.738", "H -0.685 3.765 1.747", "H 0.198 1.663 2.521", "H 1.650 3.259 1.458", "H -2.935 0.561 0.287", "H -2.551 -1.557 -0.879", "H -2.517 -1.468 1.519", "H 1.488 -1.734 2.334", "H 1.366 -2.494 0.970", "H 1.688 -3.663 -0.945", "H -1.411 2.416 -1.132", "H 0.017 -1.057 0.958", "H 0.300 -0.951 -2.544", "H 1.583 -2.105 -1.071"], "saddle 3": ["F 2.401 -0.337 1.868", "Si 1.008 -0.213 0.972", "F 1.658 0.687 -0.290", "O 0.406 1.209 1.711", "Si 0.499 2.803 1.351", "O -1.016 0.082 -0.357", "Si -2.349 -0.828 0.017", "O -0.516 -0.598 3.214", "O -0.067 -1.193 1.969", "O 1.391 -1.706 -2.668", "O 1.185 -1.613 -0.002", "O -0.351 0.352 -2.926", "H -0.217 3.539 2.424", "H 1.907 3.278 1.315", "H -0.142 3.125 0.052", "H -3.399 -0.562 -1.003", "H -2.068 -2.285 0.008", "H -2.850 -0.411 1.343", "H -1.066 0.098 -3.529", "H 0.302 -0.396 -2.962", "H -0.795 0.206 -1.323", "H -0.411 0.361 3.003", "H 0.820 -2.420 0.387", "H 2.308 -1.496 -2.901", "H 1.362 -1.683 -1.672"], "the products' complex": ["F 2.103 2.307 -0.133", "Si 1.492 0.725 -0.083", "F 3.012 0.133 0.086", "O 0.678 1.007 1.344", "Si 0.489 2.292 2.360", "O -1.818 -0.966 -0.240", "Si -2.618 0.331 0.404", "O 1.057 -1.639 1.230", "O 0.831 -0.985 -0.041", "O 0.837 0.902 -1.583", "O 1.236 -2.794 -2.057", "O -0.733 -0.991 -2.900", "H 1.795 2.752 2.891", "H -0.188 3.417 1.672", "H -0.356 1.830 3.486", "H -2.125 1.613 -0.159", "H -4.045 0.153 0.049", "H -2.480 0.380 1.882", "H -0.826 -1.001 -0.127", "H 0.313 0.184 -2.009", "H 0.713 -0.968 1.855", "H 1.176 -2.214 -1.260", "H 0.932 -3.665 -1.758", "H -1.356 -1.055 -2.149", "H -0.120 -1.746 -2.759"], "saddle 4": ["F 0.649 0.285 0.802", "Si -0.340 -0.145 -0.537", "F -1.409 -0.603 -1.801", "O 0.925 -1.131 -1.225", "Si 2.300 -1.724 -0.597", "O 0.171 1.285 -1.423", "Si 1.174 1.425 -2.700", "O -1.860 2.256 -0.314", "O -1.729 0.899 0.200", "O -1.260 -1.232 2.957", "O -1.009 -1.441 0.478", "O -1.779 1.105 2.696", "H 2.923 -2.621 -1.609", "H 3.302 -0.674 -0.264", "H 2.071 -2.529 0.635", "H 2.593 1.153 -2.351", "H 1.093 2.833 -3.175", "H 0.800 0.543 -3.837", "H -1.730 1.087 1.644", "H -1.060 1.679 3.006", "H -0.404 -1.387 3.389", "H -1.060 2.279 -0.903", "H -1.748 -1.895 0.053", "H -1.121 -1.396 1.926", "H -1.492 -0.050 2.946"], "intermediate 4": ["F -0.194 0.977 0.253", "Si -0.626 -0.526 1.078", "F -1.003 -1.990 1.880", "O -0.692 0.300 2.522", "Si -0.374 1.848 2.977", "O 0.861 -1.141 0.590", "Si 1.639 -2.540 1.010", "O -1.561 2.333 -1.577", "O -2.202 1.119 -2.018", "O -1.962 -0.709 0.114", "O 1.795 -0.060 -1.808", "O -0.310 0.055 -3.532", "H 1.030 2.228 2.684", "H -0.585 1.916 4.445", "H -1.289 2.817 2.324", "H 0.919 -3.740 0.523", "H 1.831 -2.631 2.476", "H 2.966 -2.482 0.351", "H -1.521 0.729 -2.648", "H -2.078 -0.045 -0.598", "H -1.003 1.999 -0.833", "H 1.461 -0.378 -0.938", "H 2.456 -0.716 -2.076", "H 0.481 0.005 -2.934", "H -0.038 0.629 -4.264"], "saddle 5": ["F 0.909 1.131 1.575", "Si -0.073 0.930 0.173", "F -1.303 1.843 0.936", "O -1.042 0.650 -1.242", "Si -1.728 1.565 -2.389", "O -0.681 -0.593 0.877", "Si -1.876 -1.509 0.210", "O 2.149 0.490 -1.505", "O 1.283 -0.175 -0.542", "O 0.828 -1.591 2.653", "O 0.672 2.344 -0.568", "O 2.740 -1.266 1.212", "H -2.773 0.756 -3.073", "H -0.752 2.001 -3.427", "H -2.383 2.790 -1.852", "H -3.160 -0.784 0.056", "H -1.504 -2.145 -1.077", "H -2.106 -2.612 1.187", "H 0.134 -1.190 1.992", "H 2.202 -0.803 0.447", "H 0.601 -2.528 2.777", "H 1.832 1.427 -1.381", "H 1.140 2.882 0.085", "H 1.804 -1.519 2.027", "H 3.088 -2.096 0.847"]}, "notes_on_the_results": {"doubts": ["By ωB97M-V, the way into intermediate 4 is within 4 kJ/mol of the highest top still to be crossed, so it's uncertain whether that minimum is reached. Without it the barrier is 59 kJ/mol."]}, "run_times": ["search by a learned potential (OrbMol-v2) plus a model of solvation (25 atoms): 600 s on 32 vCPUs (Intel Xeon).", "convergence of saddles, with the descents to their ends, by B3LYP-D4 in C-PCM water, in PySCF, 15 runs (25 atoms): 376 to 816 s each on 8 vCPUs (AMD EPYC, Intel Xeon).", "relaxation of the lowest candidates by B3LYP-D4 in C-PCM water, in PySCF, 6 runs (25 atoms): 382 to 638 s each on 8 vCPUs (AMD EPYC, Intel Xeon).", "vibrations by B3LYP-D4 in C-PCM water, in PySCF, 13 runs (13 to 25 atoms): 110 to 1,180 s each on 16 vCPUs (AMD EPYC, Intel Xeon).", "def2-TZVPD single points in PySCF, in four functionals in SMD water, and in ωB97M-V also in C-PCM and a vacuum, 21 runs (4 to 25 atoms): 22 to 1,184 s each on 4 vCPUs (AMD EPYC, Intel Xeon).", "search by a learned potential (OrbMol-v2) plus a model of solvation, 3 runs (11 to 13 atoms): 95 to 329 s each on 16 vCPUs (AMD EPYC).", "relaxation of the lowest candidates by B3LYP-D4 in C-PCM water, in PySCF, 5 runs (4 to 13 atoms): 17 to 272 s each on 4 vCPUs (AMD EPYC).", "vibrations by B3LYP-D4 in C-PCM water, in PySCF, 4 runs (4 to 12 atoms): 13 to 182 s each on 4 vCPUs (AMD EPYC).", "search by a learned potential (OrbMol-v2) plus a model of solvation, 2 runs (4 to 6 atoms): 18 to 60 s each on 4 vCPUs (AMD EPYC)."]}